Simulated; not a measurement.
{"formula": "C3H10ClNO3", "space_group": "P2_12_12_1", "property": "effective masses", "method": {"name": "r²SCAN+rVV10 without spin–orbit coupling or phonons, as the bare bands' conductivity masses, averaged over each edge's carriers at 300 K", "program": "The DFT code and BoltzTraP2 26.3.1"}, "notes": ["A carrier's mass is the harmonic mean over directions.", "The distance to the next band is the least at one k-point, among the states within 0.1 eV of the edge.", "A density-of-states mass gives the effective density of states at 300 K, and can lie under the conductivity mass where a band isn't parabolic.", "Values are capped at 50 mₑ. A heavier mass is only rough, and the interpolation's noise can make it far too light.", "Coordinates of k are in the reciprocal axes of the conventional cell.", "The remaining notes are on the crystal's structure and ground state.", "In a crystal of molecules, the gap in r²SCAN+rVV10 was typically 35 to 45% narrower than by G₀W₀ in our tests."], "structure": {"cell": {"a": 6.146, "b": 9.753, "c": 11.624}, "sites": [["C", "4a", 0.1263, 0.0215, 0.0157], ["C", "4a", 0.183, 0.0035, 0.4355], ["C", "4a", 0.1954, 0.1012, 0.1221], ["H", "4a", 0.0248, 0.4073, 0.1551], ["H", "4a", 0.0235, 0.3339, 0.5237], ["H", "4a", 0.0017, 0.0776, 0.9678], ["H", "4a", 0.028, 0.2139, 0.6952], ["H", "4a", 0.091, 0.3985, 0.3938], ["H", "4a", 0.0561, 0.1198, 0.178], ["H", "4a", 0.1518, 0.8253, 0.0874], ["H", "4a", 0.1684, 0.3494, 0.6987], ["H", "4a", 0.181, 0.9552, 0.6704], ["H", "4a", 0.2366, 0.8003, 0.5969], ["O", "4a", 0.1061, 0.8873, 0.393], ["O", "4a", 0.11, 0.1165, 0.4154], ["O", "4a", 0.1353, 0.2681, 0.6528], ["N", "4a", 0.0347, 0.8863, 0.048], ["Cl", "4a", 0.1987, 0.5616, 0.7486]], "relaxed_in": "r²SCAN+rVV10", "starting_structure": "a measured one from the Crystallography Open Database"}, "values": {"electron_mass_mₑ": 7.7, "electron_masses_by_direction_mₑ": {"along c": 4.3, "along b": 10, "along a": 17}, "electron_density_of_states_mass_mₑ": 5.9, "effective_density_of_conduction_states_at_300_K_per_cm3": 3.6e+20, "conduction_bottom_at": "Γ", "distance_to_the_next_conduction_band_eV": 0.0, "hole_mass_mₑ": 9.5, "hole_masses_by_direction_mₑ": {"along c": 4.7, "along a": 11, "along b": "over 50"}, "hole_density_of_states_mass_mₑ": 11, "effective_density_of_valence_states_at_300_K_per_cm3": 8.8e+20, "valence_top_at": "zone-boundary point k = (0.5, 0, 0)", "distance_to_the_next_valence_band_eV": 0.0}, "ground_state": {"method": "r²SCAN+rVV10", "program": "dft", "energy_above_hull_meV_per_atom": 99, "magnetic_order": "none"}, "notes_on_the_results": {"notes": ["Holes, whose edge lies at the zone-boundary point k = (0.5, 0, 0): 4.69 mₑ along c, 10.6 along a and 110 along b, with a harmonic mean of 9.50. Their density-of-states mass, with all bands and valleys, is 10.7 mₑ. Two bands meet at the edge, to within 5 meV."], "on_the_method": {"known_error": "We have no test on crystals of molecules or on bands as narrow as its electrons' and holes', whose masses depend strongly on the functional, and whose real carriers often hop as small polarons."}}, "run_times": {"this_property": ["r²SCAN+rVV10 single point with band energies, 6 runs (72 atoms, 16 k-points): from 6 s (bands at 1 k-point) to 2.2 min (bands at 320 k-points) on 16 vCPUs, summing to 6.2 min.", "BoltzTraP2, band interpolation and Boltzmann transport (72 atoms, 16 bands, 232 irreducible k-points): 4 s on 4 vCPUs (AMD EPYC).", "Together these used 1.7 vCPU-hours."]}}